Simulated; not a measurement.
{"property": "migration barrier of a dopant or an impurity", "host": "HfO2", "host_structure": "monoclinic", "guest": "Mn", "defect": "interstitial Mn", "charge": 3, "unpaired_electrons": 4, "choice_of_charge": "A rough first look in r²SCAN tried the charges +3, +2, +1 and 0. This one was taken as the lowest of those over part of the gap. It needn't be the stable one at a given Fermi level.", "definition": "The highest point of the lowest path that was found on which the guest can travel without end in at least one direction, counted from the defect's lowest form (a form is a relaxed local minimum), at a fixed charge and spin. As for diffusion in equilibrium, the path needn't pass through that form, though a guest that starts there has to get out of it first. The guest may take a host atom's site while that atom stays beside it (within 3.3 Å for the lowest form, unless the path has a lower one, and about 4.7 Å on the way, or 0.3 Å more in the larger cell). It leaves out the energy to form the defect, and any trapping at others.", "method": "Plane-wave PAW DFT in our DFT code, on the host's r²SCAN lattice, with the supercell fixed and all atoms free. Forms were relaxed from many starts and joined by climbing-image elastic bands, in r²SCAN at 420 eV, in 96 sites with one mean-value k-point. The search then went on from its low forms and hops in 240 sites with the Γ point. In all it took 139 relaxations and 101 bands in r²SCAN. r²SCAN's barrier is from single points on the deciding structures, at 520 eV with one mean-value k-point. HSE06's adds to each of those the change from r²SCAN to HSE06 in the 96-site cell, where both relaxed the forms and the bands. HSE06 had no search of its own. The number of unpaired electrons was held, and a path on which it changes could be lower. A charged cell has a uniform background, and no correction, which would nearly cancel in a barrier. There is no zero-point, thermal, spin–orbit or added dispersion term.", "known_errors": "Against measured barriers of interstitials, r²SCAN missed 13 in covalent semiconductors, mostly silicon, by 0.11 eV on average (at worst 0.75 too low); 5 of H, Li and He in TiO₂, SnO₂ and In₂O₃ by 0.42 eV on average (at worst 1.15 too low); and 10 loosely measured ones, most in nitrides, by 0.43 eV on average (at worst 1.15 too low). HSE06 did about as well. None was of a halogen or in HfO₂, ZrO₂ or Al₂O₃, and a measured barrier can include trapping or be along a harder direction. The search can miss a lower form or path. A second one, with other random starts and twice the effort, moved 3 of 97 barriers by over 0.1 eV. VASP, on the same structures, came within 0.02 eV of 18 r²SCAN barriers of closed-shell defects in hosts with a gap, on average, and 0.11 at worst.", "migration_barrier_eV": {"r2SCAN": 2.93, "HSE06": 2.88}, "r2SCAN_barrier_is_for_travel": "within the (1 0 0) plane", "directions": {"about": "These are r²SCAN's as relaxed, and those by extent count from form A. Directions and planes are in the conventional cell, and stand for their equivalents, which together may span more dimensions than one path does. All but the lowest had a lighter search, and so are upper bounds.", "r2SCAN_barriers_by_extent_of_travel_eV": {"within the (1 0 0) plane": 2.94, "in all three dimensions": 3.03}}, "path": {"about": "Structures and energies here are r²SCAN's as relaxed, before the final single points, and energies count from form A. A letter stands for all of a form's copies by symmetry, and a hop may be taken either way. Up to five of the lowest forms are listed, with those on the path. Other atoms than those named may lie well off their sites.", "forms": {"A": {"r2SCAN_energy_eV": 0.0, "is": "Mn between the sites. Nearest to the guest are 4 O at 1.86 Å."}, "B": {"r2SCAN_energy_eV": 1.05, "is": "Mn between the sites. Nearest to the guest are 3 O at 1.83 to 1.87 Å and 2 O at 2.08 to 2.20 Å."}, "C": {"r2SCAN_energy_eV": 1.54, "is": "Mn between the sites. Nearest to the guest are 5 O at 1.89 to 1.96 Å."}, "D": {"r2SCAN_energy_eV": 1.63, "is": "Mn between the sites, with a displaced Hf atom 2.9 Å from it. Nearest to the guest are 5 O at 1.78 to 2.09 Å."}, "E": {"r2SCAN_energy_eV": 1.64, "is": "Mn between the sites, with a displaced Hf atom 2.7 Å from it. Nearest to the guest are 4 O at 1.77 to 1.97 Å."}, "F": {"r2SCAN_energy_eV": 1.98, "is": "Mn between the sites. Nearest to the guest are 4 O at 1.82 to 1.89 Å."}}, "hops": [{"hop": 1, "between": ["A", "F"], "largest_moves": "Hf by 1.4 Å", "r2SCAN_energies_along_it_eV": [0.0, 0.15, 0.93, 1.88, 2.24, 1.98]}, {"hop": 2, "between": ["F", "E"], "largest_moves": "Mn by 2.9 Å", "r2SCAN_energies_along_it_eV": [1.98, 2.84, 2.94, 2.67, 2.37, 2.04, 1.64], "is_the_highest": true, "its_moments_or_occupations_change_on_the_way": true}, {"hop": 3, "between": ["E", "B"], "largest_moves": "Mn by 1.9 Å and Hf by 1.6 Å", "r2SCAN_energies_along_it_eV": [1.64, 1.63, 2.21, 2.82, 2.43, 1.63, 1.05]}, {"hop": 4, "between": ["A", "B"], "largest_moves": "Mn by 1.2 Å", "r2SCAN_energies_along_it_eV": [0.0, 0.15, 0.86, 1.06, 1.05]}], "a_sequence_of_hops_that_repeats": [1, 2, 3, 4], "at_the_highest_saddle": "Nearest to the guest are 4 O at 1.81 to 2.06 Å."}, "r2SCAN_as_relaxed_by_sites_in_the_supercell_eV": {"96": 3.1, "240": 2.94, "96, for the larger cell's form and saddle": 3.1}, "structures": {"about": "The cells are the host's r²SCAN ones. The atoms are those within 4.5 Å of the guest, in Å from it, as r²SCAN relaxed them. The saddle needn't lie beside the lowest form.", "space_group": "P2_1/c (14)", "conventional_cell_ang": [[5.114, 0.0, 0.0], [0.0, 5.182, 0.0], [-0.871, 0.0, 5.223]], "supercell_ang": [[-3.373, 10.363, -10.446], [3.373, 10.363, 10.446], [14.471, 0.0, 5.223]], "lowest_form": ["Mn 0.00 0.00 0.00", "O -0.51 -1.60 0.79", "O 0.49 1.61 -0.79", "O 0.02 0.80 1.68", "O -0.04 -0.79 -1.68", "O 2.25 -1.18 -0.14", "O -2.27 1.20 0.14", "Hf 1.97 0.25 -1.72", "Hf -1.98 -0.24 1.72", "Hf 1.31 2.48 1.10", "Hf -1.32 -2.47 -1.10", "O 2.84 1.29 0.05", "O -2.85 -1.28 -0.05", "Hf 1.26 -2.84 1.10", "Hf -1.28 2.85 -1.10", "O 1.85 -1.33 2.47", "O -1.86 1.33 -2.48", "O 0.45 -3.42 -0.80", "O -0.47 3.43 0.80", "O -0.98 -0.87 3.41", "O 0.97 0.88 -3.42", "Hf 3.46 -0.19 1.51", "O 2.30 1.35 2.69", "Hf -3.47 0.20 -1.52", "Hf 0.79 0.18 3.71", "O -2.32 -1.34 -2.69", "Hf -0.81 -0.18 -3.71", "O 2.78 -1.31 -2.77", "O -2.80 1.32 2.77", "O 3.36 1.41 -2.59", "O -3.38 -1.39 2.58"], "highest_saddle": ["Mn 0.00 0.00 0.00", "O 1.30 0.51 -1.15", "O 0.68 0.93 1.42", "O -1.74 0.63 0.71", "O -0.63 -1.34 -1.43", "O -1.18 -1.75 0.99", "O 1.52 -1.94 0.02", "O -0.99 1.10 -2.10", "Hf -0.67 -0.30 2.55", "Hf -2.57 -0.66 -0.74", "Hf 0.69 2.39 -1.67", "Hf 0.31 -0.31 -3.07", "Hf 2.96 -0.69 -0.80", "Hf -0.13 -3.21 -0.29", "O 1.07 -1.42 2.71", "O 1.61 3.06 -0.08", "O 3.45 0.82 0.60", "O 2.05 -1.31 -2.69", "Hf 2.28 2.34 1.80", "O -1.35 3.60 0.89", "O 1.42 1.43 -3.50", "Hf -2.75 2.38 1.79", "Hf 2.33 -2.77 1.85", "O -2.18 0.93 3.32", "O -0.83 3.64 -1.84", "O -3.57 -2.16 -0.02", "O 0.65 -3.91 1.51", "O 0.20 0.51 4.21", "O -3.04 -1.29 -2.67", "O -4.11 0.50 -1.13", "O -1.73 -1.77 3.58", "O 3.93 -1.69 0.84", "Hf -2.82 -2.81 1.89", "O 2.94 0.90 3.22", "O 3.87 0.93 -2.01"]}, "warnings_in_any_run_including_those_set_aside": {"cutoff_below_recommended": "The cutoff of 420 eV is below the recommended 500 eV.", "changed_orbitals": "An atom's p, d or f electrons moved to other orbitals or atoms between two SCF runs.", "changed_spin": "The magnetic moment of an atom or the cell changed by 0.8 Bohr magnetons between two SCF runs.", "neb_electronic_states": "The barrier may be based on energies from two different electronic states.", "barrier_in_doubt": "The path is highest at an end point, so it has no barrier, to the accuracy of force_tolerance.", "neb_end_point": "The first end point is at least 1.500 eV higher than another geometry on the same side of the energy maximum, so the barrier from this end point is underestimated."}, "run_times": ["a first look at one charge, with several r²SCAN relaxations side by side, in our DFT code (97 atoms): 1,193 s on 16 vCPUs (AMD EPYC).", "a stretch of the search, which is many r²SCAN relaxations and elastic bands, in our DFT code, 8 runs (97 to 241 atoms): 1,483 to 6,579 s each on 16 vCPUs (AMD EPYC, Intel Xeon).", "r²SCAN single point, in our DFT code, 5 runs (97 atoms): 19 to 82 s each on 16 vCPUs (AMD EPYC).", "r²SCAN single point, at the higher cutoff and on the finer mesh, in our DFT code, 5 runs (241 atoms): 251 to 333 s each on 16 vCPUs (AMD EPYC).", "relaxations in r²SCAN and then in HSE06, in our DFT code (97 atoms): 328 s on 16 vCPUs (AMD EPYC).", "elastic bands in r²SCAN and then in HSE06, with their ends' relaxations, in our DFT code, 4 runs (97 atoms): 1,512 to 3,560 s each on 16 vCPUs (AMD EPYC).", "HSE06 single point, in our DFT code (97 atoms): 205 s on 16 vCPUs (AMD EPYC)."]}